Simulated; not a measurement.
{"material": "amorphous SiO₂/largely crystalline HfO₂ with an oxide layer of 75% Nb and 25% Te", "family": "dipole layers between amorphous silica and largely crystalline hafnia", "design": {"dopant": "Te", "codopant": "Nb", "share": 75}, "added_cations_1e14_per_cm2": {"Nb": 5.44, "Te": 1.81}, "method": "Learned potentials made this structure. NEP89 quenched the two films, and PET-MAD relaxed them, and then, with every mass set to 25 u, melted the middle of the stack at 5000 K, held it at 3200 K for 4.5 ps, cooled it to 1400 K in 9 ps and then to 100 K, and relaxed it. r²SCAN at 500 eV (PAW, Γ point, dipole correction) then relaxed it for up to 12 steps, towards 0.12 eV/Å. Atoms tagged 0 stayed where the potentials put them, and those tagged 2 moved as one body. The undoped stacks' and crystalline oxides' values were calculated beforehand in the DFT code, with the same PAW files. A threshold shift is the vacuum step of a blank, which is the same stack with a layer of HfO₂, less this stack's.", "check_against_measurements": "This method missed its check: for six elements, differences between mean shifts were 0.32 V off, where 0.25 was allowed and predicting no change gives 0.44. That supports a large change's direction, and not its size. The other quantities are unchecked. No measured shift was compared for Nb. No measured shift was compared for Te.", "limits": "There is no silicon channel, gate metal or fixed charge, and the layer was put at the interface by hand. The potentials have no explicit long-range electrostatics. PET-MAD's energies favour large dipoles more than r²SCAN's do, so it probably exaggerates differences between layers. The slab's free faces can set its gap. The melt's height is fixed by an assumed volume for each oxide, which the added thickness mostly repeats.", "note": "This is one small glass. Its step scatters from glass to glass by 0.6 to 1.2 V, depending on the layer, so only the mean of many is a prediction. A state's shares are as the DFT code divides it among the atoms, and another division would give other shares.", "zero_of_the_shifts": "The blank only adds HfO₂ to HfO₂, which should shift nothing, yet its vacuum step lies 0.26 ± 0.05 V from that of the stack with no layer, for an unknown cause. So the zero of these shifts is unsure by about that much, and those from the blank were mostly more negative than the measured ones.", "threshold_shift_of_all_cells_V": {"mean": -0.487, "standard_error": 0.064, "cells": 126, "mean_from_the_stack_with_no_layer": -0.21}, "r2SCAN": {"vacuum_step_hafnia_less_silica_eV": -1.251, "slab_gap_eV": 3.509, "highest_filled_state_shares": {"Si": 0.0, "O": 0.95, "Hf": 0.05, "Nb": 0.0, "Te": 0.0}, "lowest_empty_state_shares": {"Si": 0.01, "O": 0.33, "Hf": 0.03, "Nb": 0.6, "Te": 0.03}, "threshold_shift_V": -0.527, "largest_force_left_eV_per_angstrom": 0.082, "dopants": {"Nb": {"effective_coordination_number": 5.07, "oxygen_bond_angstrom": 1.946, "share_of_its_oxygens_on_Si": 0.38, "share_of_its_oxygens_on_Hf": 0.52}, "Te": {"effective_coordination_number": 3.08, "oxygen_bond_angstrom": 1.898, "share_of_its_oxygens_on_Si": 0.33, "share_of_its_oxygens_on_Hf": 0.33}}, "Si_O_Si_bridges": 39, "oxygens_on_one_Si": 18, "O_O_bonds": 0}, "structure_from_the_learned_potentials": {"cell_angstrom": [10.5, 10.5, 30.0], "elements": "Si O O Si O O O O O O O O O O Si O O O O Si O Si O Si O O O Si O O Si O Si Si O O O O O Si O O Si Si Si Si Si O O O O O O Si Si O O O Si Si Si Si O O O O O O Si Si O O O O O Hf O O Hf Hf O O O Hf Hf O Hf O Hf O O Hf O O O O O O O O O O Hf Hf O Hf O Hf Hf Hf O O Hf O O O O O O O O Hf O O O O O O Hf O O Hf O Hf Hf O Hf O Hf Hf Hf O O O O O O O O Nb O O Nb O O Nb O Te O Nb O Nb Te O Nb O O O O O O", "tags": "011000001100101101111111010100100110011011101011111001101100001100000110122221121212221222111222221221211121111121112211121121211222111122212122111111111111111111111111111", "positions_angstrom": [[5.218, 5.362, 8.033], [3.652, 7.134, 10.446], [8.028, 3.641, 9.398], [4.324, 3.213, 6.144], [1.137, 1.319, 5.96], [6.629, 0.207, 6.162], [0.399, 10.289, 8.114], [4.559, 6.758, 7.474], [1.948, 5.689, 8.968], [3.932, 2.394, 12.027], [2.836, 3.386, 5.502], [2.194, 7.564, 6.69], [1.118, 8.221, 9.806], [7.838, 1.337, 8.279], [1.706, 4.033, 9.072], [8.851, 6.098, 9.792], [4.456, 1.588, 6.273], [9.012, 8.793, 9.801], [6.543, 7.631, 9.873], [9.23, 4.375, 17.176], [5.345, 5.392, 9.632], [4.093, 10.17, 9.411], [3.306, 1.06, 9.76], [3.635, 1.886, 19.087], [0.028, 6.51, 5.541], [7.17, 1.838, 15.087], [10.154, 7.907, 7.695], [8.148, 7.46, 10.297], [5.563, 3.87, 5.268], [4.366, 4.037, 7.566], [3.54, 3.075, 13.484], [4.326, 9.26, 6.321], [7.028, 4.199, 5.97], [9.241, 4.698, 9.101], [8.191, 7.233, 11.897], [3.38, 8.829, 8.686], [7.637, 2.713, 6.178], [4.661, 9.834, 10.914], [5.607, 2.472, 9.85], [1.472, 2.885, 6.238], [5.346, 9.2, 13.348], [5.638, 6.709, 12.08], [4.873, 10.439, 12.426], [0.607, 7.782, 6.372], [2.061, 6.882, 10.105], [0.201, 0.11, 6.492], [7.612, 0.66, 12.206], [2.847, 4.435, 16.252], [2.887, 7.692, 13.512], [5.456, 5.16, 15.717], [2.354, 2.31, 20.021], [1.792, 2.91, 7.83], [9.182, 0.542, 6.181], [5.251, 6.761, 10.524], [7.253, 2.205, 9.556], [9.522, 5.233, 7.591], [6.047, 1.043, 12.527], [2.94, 3.584, 10.025], [10.381, 8.952, 8.927], [7.81, 1.194, 6.678], [5.103, 0.162, 6.714], [3.623, 8.076, 7.26], [0.146, 3.99, 9.591], [7.835, 1.289, 10.739], [5.194, 0.178, 8.322], [0.514, 9.245, 5.657], [6.644, 5.122, 7.265], [0.252, 3.848, 5.765], [9.777, 5.136, 6.004], [4.015, 2.42, 10.386], [4.096, 2.559, 14.971], [8.309, 4.967, 5.282], [0.249, 4.407, 21.07], [5.415, 8.441, 22.907], [5.416, 5.722, 22.723], [1.918, 6.977, 24.305], [1.917, 5.723, 22.723], [0.21, 7.36, 17.372], [6.982, 8.485, 19.024], [5.413, 1.721, 24.296], [5.26, 10.464, 15.855], [3.663, 0.428, 24.661], [3.553, 9.76, 21.18], [7.164, 9.559, 23.193], [0.165, 4.314, 23.211], [1.912, 3.196, 22.914], [0.414, 3.014, 19.521], [7.162, 2.869, 24.731], [8.912, 1.721, 24.299], [8.915, 3.2, 22.918], [0.165, 4.884, 16.621], [3.677, 6.036, 14.698], [7.123, 4.611, 21.105], [7.164, 8.123, 24.727], [1.908, 0.473, 22.71], [8.919, 5.728, 22.729], [8.912, 0.474, 22.71], [1.917, 8.443, 22.907], [0.262, 9.542, 21.042], [0.163, 2.868, 24.732], [5.413, 0.47, 22.709], [5.435, 7.816, 20.097], [3.665, 4.311, 23.203], [1.841, 5.828, 20.571], [7.66, 6.65, 19.604], [5.537, 5.82, 20.441], [3.666, 8.125, 24.726], [0.281, 8.315, 19.092], [8.886, 5.492, 20.551], [4.871, 3.923, 17.124], [0.212, 1.568, 20.94], [3.679, 5.111, 21.01], [5.416, 6.975, 24.306], [3.554, 2.46, 17.605], [8.023, 5.352, 16.721], [7.938, 7.362, 14.554], [7.162, 0.427, 24.666], [3.668, 5.68, 24.678], [4.954, 2.033, 20.031], [7.185, 9.974, 20.998], [9.229, 1.626, 19.033], [3.666, 9.56, 23.189], [1.656, 4.735, 18.888], [1.464, 5.729, 14.331], [7.166, 5.68, 24.683], [1.952, 2.852, 13.961], [8.916, 8.446, 22.915], [0.797, 10.279, 18.641], [9.124, 0.258, 20.541], [5.415, 3.196, 22.912], [0.173, 5.681, 24.686], [1.912, 1.721, 24.298], [1.004, 2.428, 17.629], [5.245, 0.104, 20.416], [10.114, 0.958, 17.325], [6.589, 7.836, 17.169], [0.167, 9.562, 23.191], [0.16, 0.427, 24.666], [8.918, 6.978, 24.311], [1.875, 0.31, 20.542], [7.165, 4.314, 23.208], [6.18, 10.328, 18.581], [3.663, 2.869, 24.727], [0.17, 8.124, 24.725], [5.142, 5.054, 18.658], [10.414, 6.881, 20.492], [5.45, 7.205, 14.596], [8.912, 9.179, 19.194], [3.881, 4.634, 13.335], [1.582, 6.02, 17.334], [2.914, 6.94, 16.427], [9.078, 3.996, 14.074], [6.822, 6.584, 15.874], [2.089, 7.23, 19.13], [2.537, 0.562, 15.892], [2.165, 2.483, 15.829], [8.387, 0.097, 16.737], [3.692, 9.784, 15.032], [7.649, 9.556, 12.396], [9.028, 2.377, 14.633], [8.959, 2.847, 16.703], [6.69, 0.937, 16.643], [1.105, 7.113, 13.181], [1.422, 6.258, 11.492], [6.823, 7.906, 13.077], [8.802, 1.278, 13.085], [3.452, 0.279, 19.07], [0.221, 1.607, 15.402], [6.24, 2.509, 17.496], [9.351, 4.369, 18.841], [3.533, 0.278, 13.362]]}, "structure_after_r2SCAN": {"cell_angstrom": [10.5, 10.5, 30.0], "elements": "Si O O Si O O O O O O O O O O Si O O O O Si O Si O Si O O O Si O O Si O Si Si O O O O O Si O O Si Si Si Si Si O O O O O O Si Si O O O Si Si Si Si O O O O O O Si Si O O O O O Hf O O Hf Hf O O O Hf Hf O Hf O Hf O O Hf O O O O O O O O O O Hf Hf O Hf O Hf Hf Hf O O Hf O O O O O O O O Hf O O O O O O Hf O O Hf O Hf Hf O Hf O Hf Hf Hf O O O O O O O O Nb O O Nb O O Nb O Te O Nb O Nb Te O Nb O O O O O O", "tags": "011000001100101101111111010100100110011011101011111001101100001100000110122221121212221222111222221221211121111121112211121121211222111122212122111111111111111111111111111", "positions_angstrom": [[5.218, 5.362, 8.033], [3.659, 7.142, 10.443], [8.03, 3.638, 9.397], [4.324, 3.213, 6.144], [1.137, 1.319, 5.96], [6.629, 0.207, 6.162], [0.399, 10.289, 8.114], [4.559, 6.758, 7.474], [1.964, 5.671, 8.987], [3.963, 2.285, 12.013], [2.836, 3.386, 5.502], [2.194, 7.564, 6.69], [1.115, 8.201, 9.805], [7.838, 1.337, 8.279], [1.709, 4.018, 9.086], [8.84, 6.103, 9.753], [4.456, 1.588, 6.273], [9.012, 8.796, 9.794], [6.541, 7.64, 9.873], [9.403, 4.161, 17.134], [5.346, 5.392, 9.629], [4.102, 10.157, 9.412], [3.299, 1.033, 9.747], [3.8, 1.656, 19.056], [0.028, 6.51, 5.541], [7.285, 1.662, 15.091], [10.154, 7.907, 7.695], [8.15, 7.458, 10.276], [5.563, 3.87, 5.268], [4.366, 4.037, 7.566], [3.629, 2.966, 13.48], [4.326, 9.26, 6.321], [7.028, 4.199, 5.97], [9.244, 4.692, 9.099], [8.215, 7.161, 11.866], [3.38, 8.829, 8.686], [7.637, 2.713, 6.178], [4.693, 9.824, 10.91], [5.61, 2.458, 9.841], [1.472, 2.885, 6.238], [5.402, 9.132, 13.358], [5.652, 6.681, 12.07], [4.921, 10.384, 12.436], [0.607, 7.782, 6.372], [2.065, 6.872, 10.119], [0.201, 0.11, 6.492], [7.641, 0.588, 12.174], [2.998, 4.277, 16.256], [2.997, 7.596, 13.506], [5.604, 5.006, 15.667], [2.502, 2.057, 19.98], [1.792, 2.91, 7.83], [9.182, 0.542, 6.181], [5.254, 6.76, 10.517], [7.256, 2.201, 9.556], [9.522, 5.233, 7.591], [6.097, 0.986, 12.56], [2.937, 3.549, 10.042], [10.381, 8.952, 8.927], [7.81, 1.194, 6.678], [5.103, 0.162, 6.714], [3.623, 8.076, 7.26], [0.146, 3.987, 9.596], [7.838, 1.28, 10.734], [5.194, 0.178, 8.322], [0.514, 9.245, 5.657], [6.644, 5.122, 7.265], [0.252, 3.848, 5.765], [9.777, 5.136, 6.004], [4.02, 2.382, 10.375], [4.207, 2.428, 14.946], [8.309, 4.967, 5.282], [0.402, 4.157, 21.028], [5.574, 8.178, 22.86], [5.576, 5.459, 22.675], [2.078, 6.713, 24.257], [2.077, 5.46, 22.675], [0.366, 7.108, 17.313], [7.145, 8.259, 18.978], [5.572, 1.458, 24.249], [5.39, 10.321, 15.845], [3.823, 0.165, 24.613], [3.698, 9.507, 21.131], [7.324, 9.295, 23.146], [0.325, 4.05, 23.163], [2.072, 2.933, 22.867], [0.564, 2.766, 19.49], [7.321, 2.605, 24.683], [9.071, 1.458, 24.251], [9.074, 2.936, 22.87], [0.362, 4.611, 16.583], [3.827, 5.932, 14.679], [7.276, 4.368, 21.058], [7.323, 7.859, 24.679], [2.068, 0.209, 22.662], [9.078, 5.464, 22.682], [9.071, 0.211, 22.662], [2.076, 8.18, 22.859], [0.422, 9.286, 20.986], [0.322, 2.604, 24.684], [5.573, 0.207, 22.661], [5.582, 7.637, 20.046], [3.824, 4.048, 23.156], [1.997, 5.593, 20.526], [7.793, 6.433, 19.612], [5.714, 5.627, 20.403], [3.826, 7.861, 24.678], [0.439, 8.06, 19.035], [9.036, 5.25, 20.509], [5.041, 3.738, 17.082], [0.369, 1.313, 20.904], [3.848, 4.905, 20.943], [5.575, 6.711, 24.258], [3.713, 2.298, 17.601], [8.229, 5.171, 16.652], [8.052, 7.264, 14.505], [7.321, 0.163, 24.618], [3.828, 5.416, 24.63], [5.113, 1.771, 20.01], [7.348, 9.711, 20.944], [9.406, 1.37, 18.978], [3.825, 9.296, 23.142], [1.814, 4.503, 18.857], [1.616, 5.617, 14.335], [7.325, 5.416, 24.636], [2.05, 2.748, 13.972], [9.075, 8.182, 22.868], [0.964, 10.026, 18.588], [9.282, 0.007, 20.488], [5.575, 2.932, 22.864], [0.332, 5.417, 24.639], [2.071, 1.458, 24.25], [1.156, 2.196, 17.598], [5.395, -0.17, 20.369], [10.286, 0.707, 17.272], [6.752, 7.611, 17.132], [0.326, 9.298, 23.144], [0.32, 0.163, 24.619], [9.077, 6.715, 24.264], [2.03, 0.057, 20.488], [7.324, 4.05, 23.161], [6.38, 10.128, 18.529], [3.822, 2.605, 24.679], [0.329, 7.861, 24.678], [5.335, 4.862, 18.611], [10.558, 6.631, 20.429], [5.591, 7.093, 14.588], [9.077, 8.94, 19.13], [3.991, 4.518, 13.327], [1.767, 5.789, 17.298], [3.097, 6.762, 16.436], [9.212, 3.805, 14.094], [7.001, 6.39, 15.82], [2.248, 7.003, 19.097], [2.67, 0.426, 15.906], [2.273, 2.337, 15.826], [8.558, -0.092, 16.649], [3.821, 9.663, 15.035], [7.646, 9.478, 12.304], [9.142, 2.18, 14.628], [9.103, 2.634, 16.689], [6.847, 0.745, 16.654], [1.218, 7.029, 13.245], [1.462, 6.242, 11.52], [6.878, 7.832, 13.064], [8.87, 1.132, 13.049], [3.614, 0.048, 19.007], [0.357, 1.412, 15.355], [6.4, 2.33, 17.49], [9.506, 4.147, 18.796], [3.593, 0.176, 13.392]]}, "run_times": ["melt and quench of 2 cells with the learned potential PET-MAD, 64 runs (171 atoms): 3,088 to 7,959 s each on 4 vCPUs (AMD EPYC, Intel Xeon).", "r²SCAN relaxation, 128 runs (171 atoms): 127 to 1,144 s each on 16 vCPUs (AMD EPYC, Intel Xeon).", "HSE06 single point, 4 runs (171 atoms): 452 to 833 s each on 16 vCPUs (AMD EPYC, Intel Xeon)."]}